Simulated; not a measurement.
{"formula": "WRu3", "space_group": "P-6m2", "property": "surface energy and work function", "of": {"face": "(1 0 -1 1)", "terminations": ["Ru, with Ru at 0.21 Å and W at 1.14 Å beneath it as cut", "Ru, with W at 0.18 Å beneath it as cut"]}, "method": {"name": "r²SCAN on a slab", "program": "dft", "known_error": "In our r²SCAN tests, work functions were 0.2 eV too low on average and up to 0.7 (37 faces of 16 crystals), and five elements' mean surface energies within 21% of measurement; compounds' are untested."}, "notes": ["The surface stress is rough: in our test on one face of a metal, it went from 0.8 to 1.9 N/m with the mesh and the thickness.", "The cut breaks 32.4 Ru–Ru (2.65 to 2.74 Å), 12.1 W–Ru (2.73 Å) and 8.1 W–W (2.74 Å) bonds per nm², for the two new faces together.", "The slab's two sides differ, so its energy and stress are their means, and any pair of numbers is in the order of the terminations.", "The slab is bare and stoichiometric. A learned potential (PET-OMat) chose its cut and starting positions, from which r²SCAN relaxed it, with its middle held. A reconstruction may have been missed, and no other thickness was tried.", "The values leave out spin–orbit coupling."], "caution": "The crystal's structure or ground state is in some doubt; see the notes after the results.", "values": {"mean_surface_energy_J_per_m2": 3.09, "work_function_eV": [4.82, 4.74], "mean_tensile_surface_stress_averaged_over_directions_N_per_m": 4.4, "outer_atoms_move_out_from_slab_middle_A": [{"Ru": -0.17}, {"Ru": -0.12}]}, "structure": {"cell": {"a": 2.737, "c": 8.707}, "sites": [["W", "1a", 0, 0, 0], ["Ru", "1b", 0, 0, 0.5], ["Ru", "2h", "1/3", "2/3", 0.2563]], "relaxed_in": "r²SCAN", "starting_structure": "an ordered model of a disordered alloy, made by putting other elements into a structure from the Materials Project or the Crystallography Open Database and relaxing it with the learned potential PET-OMat", "slab": {"atoms": 28, "thickness_A": 16.0, "surface_cell": {"a": 2.74, "b": 9.13, "gamma": 81.4}}}, "ground_state": {"method": "r²SCAN", "program": "dft", "energy_above_hull_meV_per_atom": 131, "magnetic_order": "none"}, "notes_on_the_results": {"notes": ["Another cut of this face gives 3.05 J/m², as the mean of its two sides.", "The remaining notes are on the crystal's structure and ground state.", "The crystal lies 131 meV per atom above another structure of this formula, one from the Materials Project in space group P6_3/mmc."]}, "run_times": {"this_property": ["The learned potential PET-OMat, first guess at the structure, which DFT may not use (4 atoms): 8 s on 4 vCPUs (AMD EPYC).", "The learned potential PET-OMat, screening and relaxations of candidate slabs, 3 runs (at most 112 atoms): from 31 s (1 face) to 2.1 min (14 faces) on 16 vCPUs, summing to 3.1 min.", "r²SCAN relaxation in a fixed cell (8 atoms, 196 k-points, cell with vacuum, 3 steps): 17 s on 4 vCPUs (AMD EPYC).", "r²SCAN relaxation in a fixed cell, 3 runs (28 atoms, cell with vacuum): from 40 s (70 k-points, 5 steps) to 1.9 min (56 k-points, 6 steps) on 16 vCPUs (AMD EPYC), summing to 4.4 min.", "r²SCAN single point, 4 runs: from 13 s (4 atoms, 3,200 k-points) to 76 s (4 atoms, 3,480 k-points) on 4 vCPUs (AMD EPYC), summing to 2.5 min.", "r²SCAN single point, 3 runs (28 atoms, cell with vacuum): from 52 s (140 k-points) to 2.8 min (120 k-points) on 16 vCPUs, summing to 6.0 min.", "Together these used 3.8 vCPU-hours.", "These runs were for 4 cuts of its faces together."]}}